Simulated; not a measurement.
{"guest": "Ge", "face": "IrSi(011)", "about": "Ge in place of Ir, from the face inwards. That bears on whether it gathers at the face of a growing film of IrSi, or is buried in it. The face was cut from the crystal with a = 5.56, b = 3.29, c = 6.27 Å, with Si outermost.", "method": "Plane-wave PAW DFT in VASP 6.6.1, with its usual datasets at 450 eV. rev-vdW-DF2 made the structures, from the proposals of the learned potential PET-MAD. RPBE, BEEF-vdW and r²SCAN+rVV10 are single points on those, with all lengths scaled to each one's own lattice. The face is an ideal one, in a small cell with no other defect, and energies are electronic unless they say otherwise. The slab is Ir32Si32, 10.3 Å thick with its lowest 20 atoms held, in a cell of 0.79 nm² by 24.1 Å. Its k-mesh is 3×3 for structures and 4×4 shifted for energies, which are extrapolated from a Gaussian smearing of 0.2 eV, and have a dipole correction. The slab's runs have no spin, and each state was tested for a magnet from one start in rev-vdW-DF2. Against rev-vdW-DF2's, lengths are +0.6% in RPBE, +0.3% in BEEF-vdW, -0.5% in r²SCAN+rVV10. The guest is counted from solid Ge, and the atom that it replaces from solid Ir, which needn't be in equilibrium with this compound.", "search": "One Ir atom was replaced in each of 3 of its planes. At each site, PET-MAD relaxed 32 starts up to 1.5 Å off the site, and DFT the lowest one or two that stayed within 2.4 Å of it and left the other atoms on theirs. Any structure in which whole planes of the film had slid was set aside, even if lower, since these values are for the unfaulted film. The guest may be lower between the atoms, on top of the face, or where a neighbour has filled the site, none of which is sought here, and nor is any barrier.", "known_errors": ["Our check against measurements, mostly quoted ones, had only lone atoms in pure metals, with no halogen and only two on a lattice site. It added the interstitials' zero-point energies. For the deepest H's energy against the enthalpy of solution in the bulk, in 14 cases (H), rev-vdW-DF2 was off by a mean 0.11 eV (24% of their mean size), and by 21% in the changes between them, which met our mark. The first figure is 42% in RPBE, 52% in BEEF-vdW and 23% in r²SCAN+rVV10. For the face's state against the deepest, beside the enthalpy of segregation, in 15 cases (C, S, Si and H), rev-vdW-DF2 was off by a mean 0.29 eV (23% of their mean size), and by 56% in the changes between them, which missed our mark. The first figure is 25% in RPBE, 25% in BEEF-vdW and 30% in r²SCAN+rVV10. Those on a lattice site were off by 0.70 eV (50%) and 0.75 eV (79%), against measurements that we had marked beforehand as weak.", "In random samples, the differences between a case's states and tops moved by a mean 0.01 eV (1% of their mean size) and at most 0.10 eV, in 174 cases, with two more k-points each way in rev-vdW-DF2. Lone atoms' formation energies then moved by a mean 0.01 eV (1% of their mean size) and at most 0.14 eV, in 171 cases. The Bader charges' grid wasn't tested.", "Our DFT code, a second code with its own datasets, differed on the energies between states and tops by a mean 0.02 eV (1% of their mean size) and at most 0.14 eV, in 122 cases, and in r²SCAN+rVV10 by a mean 0.02 eV (1% of their mean size) and at most 0.15 eV, in 122 cases. It didn't repeat the formation energies.", "On lattice sites, a larger slab moved those differences in rev-vdW-DF2 by a mean 0.11 eV (13% of their mean size) and at most 0.53 eV, in 18 cases, and the formation energies by a mean 0.09 eV (5% of their mean size) and at most 0.59 eV, in 20 cases.", "Between the atoms, a larger slab moved those differences in rev-vdW-DF2 by a mean 0.08 eV (4% of their mean size) and at most 0.37 eV, in 9 cases, and the formation energies by a mean 0.05 eV (4% of their mean size) and at most 0.20 eV, in 9 cases.", "With three times the starts, on the same potential, 1 of 119 states and 1 of 15 tops were new or over 0.05 eV lower."], "sites": [{"site_under_the_outermost_atoms_Å": 0.6, "the_guest_lies": "beside or over the vacancy, rather than in it", "formation_energy_eV": {"rev-vdW-DF2": 0.53, "RPBE": 0.75, "BEEF-vdW": 0.8, "r²SCAN+rVV10": 0.83, "range": "0.30 eV, 41% of their mean size", "signs": "agree"}, "energy_over_that_at_3.5_Å_eV": {"rev-vdW-DF2": -1.29, "RPBE": -1.13, "BEEF-vdW": -1.26, "r²SCAN+rVV10": -1.12, "range": "0.17 eV, 14% of their mean size", "signs": "agree"}, "in_rev-vdW-DF2": {"move_off_the_site_Å": 1.41, "height_over_the_clean_face's_outermost_atoms_Å": 0.7, "nearest_neighbours_Å": {"Ir": [2.45], "Si": [2.62, 2.86, 2.94]}, "bader_charge_e": 0.35, "largest_move_of_a_film_atom_Å": 0.31, "it_and_its_neighbours_Å": "Ge 0.00 0.00 0.70; Ir 1.62 1.31 -0.61; Si 0.46 -2.50 0.07; Si -2.60 -0.95 -0.03; Si -0.56 1.81 -1.56"}}, {"site_under_the_outermost_atoms_Å": 0.8, "the_guest_lies": "beside or over the vacancy, rather than in it", "formation_energy_eV": {"rev-vdW-DF2": 0.65, "RPBE": 0.89, "BEEF-vdW": 0.92, "r²SCAN+rVV10": 0.94, "range": "0.29 eV, 34% of their mean size", "signs": "agree"}, "energy_over_that_at_3.5_Å_eV": {"rev-vdW-DF2": -1.17, "RPBE": -0.99, "BEEF-vdW": -1.13, "r²SCAN+rVV10": -1.01, "range": "0.18 eV, 17% of their mean size", "signs": "agree"}, "in_rev-vdW-DF2": {"move_off_the_site_Å": 1.58, "height_over_the_clean_face's_outermost_atoms_Å": 0.56, "nearest_neighbours_Å": {"Ir": [2.51, 2.82], "Si": [2.78, 2.81, 2.88]}, "bader_charge_e": 0.35, "largest_move_of_a_film_atom_Å": 0.26, "it_and_its_neighbours_Å": "Ge 0.00 0.00 0.56; Ir 0.60 2.13 -0.62; Si 1.71 0.14 -1.63; Si -0.57 -2.70 0.04; Ir 1.66 -2.02 -0.49; Si -2.86 0.16 0.26"}}, {"site_under_the_outermost_atoms_Å": 3.5, "the_guest_lies": "in the site", "formation_energy_eV": {"rev-vdW-DF2": 1.82, "RPBE": 1.88, "BEEF-vdW": 2.06, "r²SCAN+rVV10": 1.96, "range": "0.24 eV, 12% of their mean size", "signs": "agree"}, "in_rev-vdW-DF2": {"move_off_the_site_Å": 0.23, "height_over_the_clean_face's_outermost_atoms_Å": -3.3, "nearest_neighbours_Å": {"Si": [2.55, 2.59, 2.66, 2.71, 2.81, 2.91], "Ir": [2.61, 2.63, 2.66, 2.89]}, "bader_charge_e": 0.28, "largest_move_of_a_film_atom_Å": 0.48, "it_and_its_neighbours_Å": "Ge 0.00 0.00 -3.30; Si 0.25 2.41 -2.50; Si -2.21 -0.55 -4.53; Ir -0.70 0.74 -0.90; Ir -0.97 -2.43 -3.58; Ir -2.03 1.71 -3.50; Si 1.16 0.59 -5.63; Si -0.71 -1.66 -1.28; Si 2.61 -0.53 -2.41; Ir 2.31 1.71 -3.60; Si 1.29 -2.29 -4.53"}}], "doubts": ["Some of these results are doubtful; see the notes after them."], "notes_on_the_results": {"doubts": ["The state at 0.6 Å isn't the lowest that was found. A structure with the guest over 2.4 Å from the site lies 0.17 eV lower, in rev-vdW-DF2 on the structures' mesh, and such structures weren't sought for themselves.", "The state at 0.8 Å isn't the lowest that was found. A structure with the guest over 2.4 Å from the site lies 0.17 eV lower, in rev-vdW-DF2 on the structures' mesh, and such structures weren't sought for themselves.", "The state at 3.5 Å has a whole plane of the film shifted sideways by 0.4 Å, so its energy may depend on the slab's size."]}, "run_times": ["rev-vdW-DF2 single points on a crystal at several volumes in VASP, 3 runs (1 to 8 atoms): 359 to 931 s each on 16 vCPUs (AMD EPYC).", "RPBE single points on a crystal at several volumes in VASP, 3 runs (1 to 8 atoms): 35 to 225 s each on 16 vCPUs (AMD EPYC).", "BEEF-vdW single points on a crystal at several volumes in VASP, 3 runs (1 to 8 atoms): 226 to 875 s each on 16 vCPUs (AMD EPYC, Intel Xeon).", "r²SCAN+rVV10 single points on a crystal at several volumes in VASP, 3 runs (1 to 8 atoms): 80 to 589 s each on 16 vCPUs (AMD EPYC).", "a search with the learned potential PET-MAD, 4 runs (64 atoms): 75 to 81 s each on 16 vCPUs (AMD EPYC).", "rev-vdW-DF2 relaxation of a slab in VASP, with the learned potential PET-MAD choosing the steps, 8 runs (64 atoms): 646 to 3,050 s each on 16 vCPUs (AMD EPYC, Intel Xeon).", "rev-vdW-DF2 single point on a slab in VASP, with Bader's charges by critic2, 4 runs (64 atoms): 494 to 690 s each on 16 vCPUs (AMD EPYC, Intel Xeon).", "RPBE, BEEF-vdW and r²SCAN+rVV10 single points on a slab in VASP, 4 runs (64 atoms): 1,729 to 3,157 s each on 16 vCPUs (AMD EPYC, Intel Xeon).", "rev-vdW-DF2 test for spin in VASP, 4 runs (64 atoms): 932 to 1,526 s each on 16 vCPUs (AMD EPYC, Intel Xeon)."]}